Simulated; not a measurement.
{"formula": "ErPdP", "space_group": "Pnma", "property": "relaxed structure and formation energy", "method": {"name": "r²SCAN", "program": "our DFT code", "known_error": "On compounds of trivalent lanthanides with 4f in the core in our tests, it missed measured volumes by 1.5% and five formation enthalpies by 0.1 eV per atom on average. Its competing phases and elements may have used one too. Put on one zero, their energies agreed within 0.13 meV per atom in nine of ten, but about one magnetic run in fifty ended in another state."}, "notes": ["A learned potential took the relaxation's first steps, and DFT finished it. No distortion of lower symmetry was looked for, except any that an order of spins or orbitals brings, so the crystal may be unstable against one.", "The hull is built from a list of measured and predicted phases of these elements, in the same method. Most of those were relaxed by a learned potential and then loosely by DFT, which in a few left the potential's cell as it was.", "Er is calculated as trivalent, with its 4f electrons held in the core, so their moment and levels are left out. Its PAW file is pslibrary's, regenerated with an added f projector that was set by agreement with VASP."], "caution": "Some of these results are doubtful; see the notes after them.", "structure": {"cell": {"a": 6.867, "b": 3.965, "c": 7.685}, "sites": [["Er", "4c", 0.032, 0.25, 0.1887], ["Pd", "4c", 0.1484, 0.25, 0.5616], ["P", "4c", 0.2475, 0.25, 0.8773]], "relaxed_in": "r²SCAN", "before_relaxation": {"source": "a calculated one from the Materials Project", "space_group": "Pnma", "cell": {"a": 6.865, "b": 3.967, "c": 7.688}, "sites": [["Er", "4c", 0.0318, 0.25, 0.1881], ["Pd", "4c", 0.1488, 0.25, 0.5616], ["P", "4c", 0.2478, 0.25, 0.8768]]}}, "values": {"formation_energy_eV_per_atom": -1.396, "energy_above_hull_meV_per_atom": 0, "band_gap_eV": 0.0, "states_at_fermi_level_per_eV_per_atom": 0.02, "unenhanced_sommerfeld_coefficient_mJ_per_K2_per_mol_of_atoms": 0.05, "density_g_per_cm3": 9.67, "volume_Å3_per_atom": 17.44, "magnetic_order_without_4f_moments": "none", "dimensions_of_bonding": 3, "is_polar": false, "nearest_neighbours_Å": {"Pd–P": 2.52, "Er–P": 2.81}, "neighbours": {"Er": "5 P (3 at 2.81 and 2 at 2.89 Å), 6 Pd at 2.98 to 3.26 Å and 4 Er (2 at 3.54 and 2 at 3.56 Å)", "Pd": "4 P (1 at 2.52, 2 at 2.54 and 1 at 2.79 Å), 6 Er at 2.98 to 3.26 Å and 2 Pd at 3.00 Å [PdP₄ tetrahedron, uneven bonds, angles 96 to 117°]", "P": "4 Pd (1 at 2.52, 2 at 2.54 and 1 at 2.79 Å) and 5 Er (3 at 2.81 and 2 at 2.89 Å)"}, "lowest_mixture_of_other_formulas": [{"formula": "ErP", "space_group": "Fm-3m", "share_of_atoms": 0.533, "formation_energy_eV_per_atom": -1.86, "structure_is_from": "the Materials Project"}, {"formula": "ErPd5P", "space_group": "P4/mmm", "share_of_atoms": 0.467, "formation_energy_eV_per_atom": -0.832, "structure_is_from": "Alexandria"}], "energy_above_that_mixture_meV_per_atom": -16}, "notes_on_the_results": {"notes": ["The states at the Fermi level are averaged over about 0.1 eV. Its bands overlap so little that this average may be what gives it most of them, so they and the Sommerfeld coefficient are only rough.", "The formation energy is relative to hcp Er (with weak ferromagnetic 5d moments in r²SCAN; another order or stacking of that metal may lie slightly lower), fcc Pd (ferromagnetic in r²SCAN, unlike the real metal; the moments lower it by about 10 meV per atom) and black P (measured enthalpies start from red P or else from white P, which lies higher).", "Learned potentials relaxed some other structures of this formula and put them higher, and DFT didn't calculate them, so one may still be lower. The nearest is in space group P6_3/mmc, and is estimated to lie about 20 meV per atom higher.", "The relaxed crystal is itself among the listed phases, one from the Materials Project, and the Materials Project or the COD lists a sample in its space group.", "Formation energies here have false steps from one lanthanide to the next. The energy above the hull mostly cancels these steps. These calculations overstate the lanthanides' contraction. In our r²SCAN tests against measured cells, insulators' volumes were typically 2% too large with Pr or Nd and 1 to 2% too small with Dy to Tm, against 0.5% too large with Y, La or Lu.", "No moments survive from a start with parallel spins.", "It has no gap, as the valence and conduction bands overlap, by at least 0.05 eV.", "Its bands, in r²SCAN, touch or overlap only slightly, and that functional can close a real gap.", "In r²SCAN the crystal came out without moments, but a metal with much Er can have a lower state with weak 5d moments, as the element has. Its formation energy, and any height above the hull, would then be slightly too high."]}, "run_times": {"relaxation_and_ground_state": ["The learned potential PET-OMat, first guess at the structure, which DFT may not use (12 atoms): 10 s on 4 vCPUs (AMD EPYC).", "Our DFT code, r²SCAN single point, 5 runs (12 atoms): from 8 s (60 k-points, light settings) to 18 s (192 k-points) on 4 vCPUs (AMD EPYC), summing to 69 s.", "Our DFT code, r²SCAN relaxation (12 atoms, 200 k-points, 5 steps): 13 s on 16 vCPUs (AMD EPYC).", "Our DFT code, r²SCAN single point with band energies, 2 runs (12 atoms, 108 k-points): 8 s (bands at 136 k-points) and 20 s (bands at 628 k-points) on 16 vCPUs (AMD EPYC).", "Our DFT code, r²SCAN single point with band energies, 3 runs (12 atoms, 108 k-points): from 13 s (bands at 17 k-points) to 18 s (bands at 44 k-points) on 4 vCPUs (AMD EPYC), summing to 45 s.", "Together these used 19 vCPU-minutes."]}}